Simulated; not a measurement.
{"formula": "MgInAlSe4", "space_group": "I-4", "property": "second-order optical susceptibility", "method": {"name": "r²SCAN perturbation theory to third order, for the electrons at low frequency with the ions held, on the structure from r²SCAN+rVV10", "program": "The DFT code, with our own scripts for the figures over directions", "known_error": "In our tests on 17 crystals with gaps over 1.5 eV in r²SCAN, a main entry was typically 15% from the one measured with infrared light and at worst 3 times it, in NaNO₂, and small entries were far rougher."}, "notes": ["The response has local fields but no excitons, and keeps r²SCAN's own gap, which is about 2.5 eV on its k-mesh, though a mesh can miss the band edges.", "d is half of χ⁽²⁾, in Voigt's notation with x, y and z along a, b and c. Symmetry, and Kleinman's at low frequency, gives the entries that aren't listed, and all change sign in the inverted crystal.", "A powder's d is Kurtz and Perry's root mean square over orientations, which ignores phase matching. The largest d is a size, without its sign.", "Miller's ratio is the powder's d over the cube of the mean linear susceptibility.", "The remaining notes are on the crystal's structure and ground state.", "The gap in r²SCAN+rVV10 is typically 20 to 30% too narrow, by our tests."], "structure": {"cell": {"a": 5.88, "c": 10.892}, "sites": [["Mg", "2a", 0, 0, 0], ["In", "2b", 0, 0, 0.5], ["Al", "2c", 0, 0.5, 0.25], ["Se", "8g", 0.2483, 0.2485, 0.1409]], "relaxed_in": "r²SCAN+rVV10", "starting_structure": "a calculated one from the Alexandria database"}, "values": {"powder_d_pm_per_V": 15.3, "largest_d_with_pump_and_harmonic_polarised_alike_pm_per_V": 20.9, "light_polarised_for_that_d": "at θ = 55° from z and φ = 43° from x", "d_pm_per_V": {"d14": 18.1, "d31": 1.56}, "refractive_indices_for_light_polarised": {"across c": 2.311, "along c": 2.348}, "miller_ratio_pm_per_V": 0.18}, "ground_state": {"method": "r²SCAN+rVV10", "program": "dft", "energy_above_hull_meV_per_atom": 4, "magnetic_order": "none"}, "run_times": {"this_property": ["r²SCAN DFPT Raman tensors and χ⁽²⁾ with their ground state (7 atoms, 4×4×4 k-mesh, 5×5×5 k-mesh for the density and further k-points of its own for the field's response): 1.7 min on 16 vCPUs (AMD EPYC)."]}}